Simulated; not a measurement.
{"formula": "Rb2Cu(H2P2O7)2·2H2O", "space_group": "P-1", "property": "phonon spectrum", "method": {"name": "harmonic phonons by finite displacements in r²SCAN", "program": "The DFT code for the forces and phonopy 4.13 for the interpolation, with our own scripts for the force constants and sums", "known_error": "In our tests of r²SCAN on magnetic insulators, mostly with a U, the highest optical frequency at Γ, without any longitudinal shift, was typically 1% from the measured one and at worst 35% (17 crystals), and the entropy, which lacks the spins' part, up to 22% too low (4)."}, "notes": ["The force constants are from frozen waves at 8 distinct wavevectors, on a superlattice that is at least 13 Å across.", "The LO–TO splitting is from Born charges and ε∞ found by perturbation theory with PBEsol+U, on the crystal as relaxed in PBEsol+U, with a U of 7 eV on Cu, so the longitudinal modes and the highest frequency are less sure than the rest.", "The optical frequencies at Γ are without the shift of the longitudinal modes.", "The sums over the modes are given whether or not the crystal survives to each temperature, and leave out anharmonicity, thermal expansion and the spins' part.", "An instability between the calculated wavevectors could be missed, as could a weak one to a uniform strain.", "The Debye temperature is that of a Debye spectrum with the same mean frequency, and can lie far from the usual one, which rests on the sound waves.", "The dispersion's lines are in the reciprocal axes of the conventional cell, and run from Γ up to the wave that doubles the primitive cell. A point with * is interpolated, which is least sure for the lowest branches, and can make a real mode imaginary. At ζ = 0 the longitudinal modes have their shift for that direction. Only the lowest and the highest modes are listed, and … stands for the rest.", "Wavevectors q are in the reciprocal axes of the conventional cell.", "The remaining notes are on the crystal's structure and ground state.", "r²SCAN can choose the wrong magnetic order, or give one to a crystal that really has none."], "caution": "The crystal's structure or ground state is in some doubt; see the notes after the results.", "structure": {"cell": {"a": 6.887, "b": 7.458, "c": 7.827, "alpha": 83.72, "beta": 71.87, "gamma": 84.32}, "sites": [["Rb", "2i", 0.3906, 0.7738, 0.2205], ["Cu", "1a", 0, 0, 0], ["H", "2i", 0.1154, 0.3164, 0.7636], ["H", "2i", 0.132, 0.1864, 0.6157], ["H", "2i", 0.2477, 0.4557, 0.0287], ["H", "2i", 0.4457, 0.2298, 0.3952], ["P", "2i", 0.1734, 0.2302, 0.2334], ["P", "2i", 0.2472, 0.6885, 0.7577], ["O", "2i", 0.0552, 0.2133, 0.7385], ["O", "2i", 0.0659, 0.7284, 0.6657], ["O", "2i", 0.1969, 0.1136, 0.0815], ["O", "2i", 0.2312, 0.8286, 0.887], ["O", "2i", 0.2391, 0.4956, 0.8388], ["O", "2i", 0.2648, 0.4162, 0.1536], ["O", "2i", 0.264, 0.1497, 0.3781], ["O", "2i", 0.435, 0.7122, 0.5854]], "relaxed_in": "r²SCAN", "starting_structure": "a calculated one from the Materials Project"}, "values": {"has_imaginary_modes": false, "highest_frequency_cm-1": 3624, "optical_frequencies_at_gamma_cm-1": [41, 56, 57, 63, 68, 70, 76, 86, 91, 101, 102, 110, 130, 130, 139, 142, 143, 145, 162, 174, 182, 189, 203, 209, 216, 219, 234, 264, 275, 284, 306, 321, 325, 363, 369, 372, 402, 406, 451, 465, 466, 477, 503, 511, 531, 533, 541, 566, 580, 582, 584, 591, 654, 656, 681, 682, 748, 758, 901, 908, 920, 929, 955, 962, 975, 977, 986, 995, 1074, 1080, 1087, 1094, 1152, 1165, 1174, 1207, 1292, 1294, 1349, 1351, 1658, 1660, 2526, 2585, 2617, 2635, 3535, 3537, 3595, 3597], "highest_longitudinal_frequency_at_gamma_cm-1": 3624, "frequencies_at_zone_boundary_cm-1": {"q = (0, 0, 1/2)": [23, 26, 46, 57, 58, 65, 67, 71, 74, 77, 84, 99, 99, 100, 113, 126, 129, 137, 142, 142, 145, 165, 167, 187, 188, 200, 207, 224, 226, 236, 264, 272, 284, 305, 322, 328, 363, 372, 373, 405, 407, 450, 464, 470, 481, 499, 513, 531, 535, 542, 567, 575, 582, 591, 591, 656, 660, 678, 687, 753, 756, 896, 916, 918, 930, 960, 960, 976, 977, 988, 992, 1075, 1082, 1090, 1103, 1153, 1169, 1198, 1217, 1292, 1306, 1351, 1351, 1659, 1660, 2527, 2616, 2636, 2640, 3536, 3543, 3595, 3609], "q = (1/2, 0, 0)": [32, 41, 46, 56, 58, 66, 67, 75, 77, 82, 91, 93, 98, 110, 111, 117, 130, 135, 143, 147, 149, 168, 178, 180, 193, 211, 216, 216, 223, 233, 257, 290, 294, 311, 316, 323, 337, 360, 374, 420, 423, 463, 464, 467, 480, 503, 511, 533, 535, 544, 567, 579, 580, 585, 591, 657, 668, 682, 684, 746, 757, 901, 922, 925, 952, 971, 971, 979, 979, 993, 1016, 1052, 1072, 1110, 1111, 1154, 1160, 1187, 1199, 1292, 1299, 1349, 1352, 1659, 1661, 2529, 2562, 2668, 2697, 3536, 3539, 3595, 3596], "q = (0, 1/2, 0)": [35, 35, 37, 48, 54, 64, 72, 75, 80, 82, 86, 89, 104, 106, 109, 115, 118, 140, 149, 149, 154, 160, 172, 188, 194, 194, 203, 219, 230, 231, 250, 281, 290, 304, 326, 330, 364, 368, 375, 397, 408, 456, 466, 466, 471, 500, 518, 531, 542, 557, 558, 576, 584, 589, 593, 653, 655, 684, 686, 747, 755, 898, 910, 920, 931, 958, 963, 976, 977, 989, 994, 1074, 1080, 1104, 1108, 1171, 1180, 1182, 1211, 1292, 1293, 1351, 1361, 1660, 1660, 2527, 2600, 2614, 2646, 3538, 3538, 3595, 3605], "q = (1/2, 0, 1/2)": [35, 48, 53, 61, 63, 69, 69, 76, 82, 82, 85, 89, 102, 107, 115, 116, 129, 138, 142, 145, 151, 170, 174, 190, 191, 208, 214, 222, 224, 231, 254, 289, 295, 309, 316, 321, 339, 353, 375, 420, 425, 462, 464, 470, 477, 504, 506, 534, 534, 541, 570, 576, 580, 583, 599, 661, 665, 677, 690, 750, 753, 902, 917, 929, 948, 969, 970, 976, 977, 990, 1002, 1055, 1071, 1113, 1113, 1159, 1165, 1175, 1219, 1293, 1294, 1352, 1352, 1659, 1660, 2530, 2572, 2655, 2704, 3536, 3539, 3597, 3600], "q = (0, 1/2, 1/2)": [44, 49, 49, 52, 60, 64, 67, 71, 80, 82, 86, 94, 100, 110, 114, 118, 119, 128, 145, 149, 155, 166, 167, 185, 191, 203, 211, 217, 230, 239, 252, 270, 286, 304, 316, 330, 366, 368, 374, 398, 408, 454, 463, 467, 473, 501, 518, 532, 544, 553, 555, 576, 579, 584, 599, 655, 657, 680, 687, 751, 753, 903, 905, 919, 930, 955, 965, 977, 977, 987, 995, 1069, 1071, 1108, 1113, 1148, 1160, 1195, 1220, 1294, 1297, 1351, 1365, 1660, 1660, 2526, 2605, 2631, 2635, 3535, 3546, 3594, 3605], "q = (1/2, 1/2, 1/2)": [47, 52, 54, 56, 64, 67, 68, 78, 81, 84, 87, 95, 97, 108, 111, 116, 132, 143, 144, 151, 159, 171, 171, 176, 191, 206, 219, 225, 230, 231, 249, 282, 298, 310, 320, 320, 326, 361, 374, 420, 421, 458, 464, 472, 477, 506, 508, 524, 541, 558, 565, 571, 575, 585, 596, 659, 662, 680, 689, 746, 752, 899, 924, 927, 941, 971, 972, 974, 978, 990, 996, 1045, 1090, 1095, 1141, 1151, 1153, 1181, 1216, 1292, 1294, 1352, 1360, 1658, 1661, 2529, 2570, 2671, 2673, 3536, 3542, 3596, 3601], "q = (1/2, 1/2, 0)": [49, 51, 53, 53, 59, 63, 64, 76, 85, 89, 89, 98, 103, 106, 108, 120, 128, 139, 146, 146, 155, 171, 172, 186, 194, 198, 205, 224, 230, 235, 246, 287, 298, 311, 318, 320, 330, 365, 374, 419, 421, 459, 467, 469, 475, 507, 512, 526, 545, 558, 564, 565, 579, 588, 593, 656, 662, 684, 685, 744, 756, 899, 918, 931, 944, 972, 972, 977, 978, 991, 997, 1049, 1087, 1103, 1131, 1160, 1164, 1181, 1197, 1292, 1296, 1351, 1359, 1658, 1661, 2531, 2563, 2637, 2710, 3537, 3539, 3596, 3599]}, "dispersion_cm-1": {"(ζ, 0, 0)": {"ζ = 0": [0, 0, 0, 41, 56, 62, 63, 68, 70, 76, 87, 92, 102, 105, 111, 130, 131, "…", 2714, 3535, 3541, 3595, 3597], "ζ = 1/4*": [20, 20, 43, 51, 59, 65, 69, 71, 75, 79, 86, 94, 101, 105, 109, "…", 2708, 3535, 3540, 3595, 3596], "ζ = 1/2": [32, 41, 46, 56, 58, 66, 67, 75, 77, 82, 91, 93, 98, 110, 111, "…", 2697, 3535, 3539, 3595, 3596]}, "(0, ζ, 0)": {"ζ = 0": [0, 0, 0, 41, 56, 58, 63, 68, 71, 79, 87, 93, 102, 103, 111, 130, 132, "…", 2635, 3535, 3540, 3595, 3608], "ζ = 1/4*": [16, 23, 37, 50, 54, 60, 61, 72, 75, 82, 85, 95, 100, 104, 111, "…", 2643, 3536, 3539, 3595, 3606], "ζ = 1/2": [35, 35, 37, 48, 54, 64, 72, 75, 80, 81, 86, 89, 104, 106, 109, 115, "…", 2646, 3538, 3538, 3595, 3605]}, "(0, 0, ζ)": {"ζ = 0": [0, 0, 0, 41, 56, 59, 63, 68, 70, 78, 87, 95, 102, 102, 111, 130, 133, "…", 2654, 3535, 3544, 3595, 3612], "ζ = 1/4*": [15, 17, 40, 48, 57, 59, 66, 69, 72, 76, 85, 96, 100, 103, 109, "…", 2647, 3536, 3544, 3595, 3610], "ζ = 1/2": [23, 26, 46, 57, 58, 65, 67, 71, 74, 77, 84, 99, 99, 100, 113, "…", 2640, 3536, 3543, 3595, 3609]}}, "density_of_states": {"bin_width_cm-1": 200, "percent_of_modes": [27, 15, 17, 6, 11, 8, 5, 0, 2, 0, 0, 0, 2, 2, 0, 0, 0, 3, 1]}, "mean_frequency_cm-1": 763, "mean_frequency_by_element_cm-1": {"Rb": 70, "Cu": 195, "H": 1620, "P": 632, "O": 489}, "debye_temperature_of_the_mean_frequency_K": 1464, "widest_gap_cm-1": 865, "branch_groups": [{"branches": 39, "range_cm-1": [0, 381], "kinetic_energy_percent": {"O": 65, "Rb": 15, "P": 10}}, {"branches": 2, "range_cm-1": [397, 425], "kinetic_energy_percent": {"O": 90}}, {"branches": 4, "range_cm-1": [450, 487], "kinetic_energy_percent": {"O": 75, "P": 21}}, {"branches": 10, "range_cm-1": [498, 599], "kinetic_energy_percent": {"O": 60, "H": 22, "P": 17}}, {"branches": 4, "range_cm-1": [652, 690], "kinetic_energy_percent": {"H": 88}}, {"branches": 2, "range_cm-1": [744, 758], "kinetic_energy_percent": {"O": 54, "P": 37}}, {"branches": 10, "range_cm-1": [896, 1018], "kinetic_energy_percent": {"O": 49, "H": 38, "P": 13}}, {"branches": 4, "range_cm-1": [1045, 1141], "kinetic_energy_percent": {"O": 64, "P": 34}}, {"branches": 4, "range_cm-1": [1148, 1224], "kinetic_energy_percent": {"O": 55, "P": 41}}, {"branches": 2, "range_cm-1": [1292, 1306], "kinetic_energy_percent": {"H": 92}}, {"branches": 2, "range_cm-1": [1349, 1365], "kinetic_energy_percent": {"H": 89}}, {"branches": 2, "range_cm-1": [1658, 1661], "kinetic_energy_percent": {"H": 94}}, {"branches": 1, "range_cm-1": [2526, 2531], "kinetic_energy_percent": {"H": 92}}, {"branches": 3, "range_cm-1": [2562, 2733], "kinetic_energy_percent": {"H": 92}}, {"branches": 2, "range_cm-1": [3535, 3550], "kinetic_energy_percent": {"H": 96}}, {"branches": 2, "range_cm-1": [3593, 3624], "kinetic_energy_percent": {"H": 92}}], "zero_point_energy_meV_per_atom": 141.9, "vibrational_free_energy_meV_per_atom": {"50 K": 142, "100 K": 139, "200 K": 130, "298 K": 116, "600 K": 43, "1000 K": -98}, "vibrational_entropy_J_per_K_mol_atoms": {"50 K": 2.2, "100 K": 5.8, "200 K": 11.9, "298 K": 16.9, "600 K": 28.5, "1000 K": 38.9}, "isochoric_heat_capacity_J_per_K_mol_atoms": {"50 K": 3.6, "100 K": 6.8, "200 K": 11.0, "298 K": 14.0, "600 K": 19.0, "1000 K": 21.7}, "isochoric_specific_heat_at_298_K_J_per_g_K": 0.697, "mean_on_site_force_constant_N_per_m": {"Rb": 30, "Cu": 197, "H": 225, "P": 1039, "O": 413}, "rms_displacement_along_one_axis_at_298_K_Å": {"Rb": 0.166, "Cu": 0.123, "H": 0.189, "P": 0.121, "O": 0.153}, "rms_displacement_along_one_axis_at_0_K_Å": {"Rb": 0.057, "Cu": 0.047, "H": 0.135, "P": 0.047, "O": 0.07}, "rms_displacement_by_axis_at_298_K_Å": {"Rb": {"a": 0.168, "b": 0.164, "c": 0.158}, "Cu": {"a": 0.11, "b": 0.122, "c": 0.126}, "H": {"a": 0.191, "b": 0.191, "c": 0.183}, "P": {"a": 0.11, "b": 0.125, "c": 0.12}, "O": {"a": 0.145, "b": 0.16, "c": 0.144}}}, "ground_state": {"method": "r²SCAN", "program": "dft", "energy_above_hull_meV_per_atom": 5, "magnetic_order": "ferromagnetic", "kind_of_order_is_decided_in_this_method": false}, "notes_on_the_results": {"notes": ["The zone's boundary is listed only where a wave doubles the cell. The softest mode there has 37% of its kinetic energy on O, 32% on Rb, 18% on P and 12% on Cu, and moves the atoms mostly along b.", "The forces are those of its calculated ferromagnetic order at 0 K.", "The remaining notes are on the crystal's structure and ground state.", "The magnetic order is undecided, since the lowest states are too close to rank with confidence.", "Without a U, the gap in r²SCAN of a compound with moments on an open d shell can be several times too narrow."]}, "run_times": {"this_property": ["r²SCAN single point, 438 runs (spin-polarised): from 25 s (31 atoms, 96 k-points) to 2.0 min (62 atoms, 48 k-points) on 16 vCPUs (AMD EPYC), summing to 9.5 h.", "PBEsol+U single point, 3 runs (31 atoms, spin-polarised): from 10 s (36 k-points) to 27 s (120 k-points) on 16 vCPUs (AMD EPYC), summing to 51 s.", "PBEsol+U search for the lowest filling of the orbitals (31 atoms, 8 k-points, spin-polarised, light settings): 18 s on 4 vCPUs (AMD EPYC).", "PBEsol+U relaxation (31 atoms, 36 k-points, spin-polarised, 12 steps): 36 s on 16 vCPUs (AMD EPYC).", "PBEsol+U single point with band energies, 2 runs (31 atoms, 120 k-points, spin-polarised): 30 s (bands at 22 k-points) and 49 s (bands at 106 k-points) on 16 vCPUs (AMD EPYC).", "PBEsol+U DFPT permittivity and Born charges with their ground state (31 atoms, 48 k-points, further k-points of its own for the field's response, spin-polarised): 82 s on 16 vCPUs (AMD EPYC).", "phonopy, phonon spectrum and thermal properties from given force constants (31 atoms): 13 s on 4 vCPUs (AMD EPYC).", "phonopy, phonon density of states from given force constants (31 atoms): 5 s on 4 vCPUs (AMD EPYC).", "phonopy, phonon dispersion from given force constants (31 atoms): 2 s on 4 vCPUs (AMD EPYC).", "Together these used 154 vCPU-hours."]}}